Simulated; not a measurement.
{"formula": "NaYbAsS4", "space_group": "Ama2", "property": "Bader charges", "method": {"name": "r²SCAN, with Bader's analysis of the density", "program": "our DFT code", "known_error": "In our tests on over 100 crystals, our DFT code's and VASP's mean charges of an element differed by 0.01 e in the median, and by about 0.3 e at most, in perchlorates, where our DFT code's match a calculation with all the electrons."}, "notes": ["A Bader charge is not an oxidation state: in a salt it's usually smaller, and in an alloy it also counts how the atoms share the space.", "Our own script averages the atoms' charges, and gives any maximum of the density on a bond between two like atoms of a non-metal or metalloid to those atoms.", "The values leave out spin–orbit coupling.", "The remaining notes are on the crystal's structure and ground state.", "r²SCAN binds trivalent Yb too weakly, by about 0.6 eV for each Yb atom beyond its usual error, and divalent YbCl₂ by 0.4, in our tests against measurement.", "r²SCAN puts ytterbium's filled 4f states too high, so the real gap may be much wider than r²SCAN's."], "structure": {"cell": {"a": 9.519, "b": 9.735, "c": 6.87}, "sites": [["Na", "4b", 0.25, 0.1855, 0], ["Yb", "4a", 0, 0, 0.4423], ["As", "4b", 0.25, 0.2784, 0.4819], ["S", "4b", 0.25, 0.0766, 0.6303], ["S", "4b", 0.25, 0.4349, 0.7185], ["S", "8c", 0.0604, 0.2781, 0.302]], "relaxed_in": "r²SCAN", "starting_structure": "a guess, made by putting other elements into another crystal's structure, and relaxing or resizing it with learned potentials"}, "values": {"mean_charges_e": {"Na": 0.87, "Yb": 1.64, "As": 1.11, "S": -0.91}, "mean_basin_volumes_Å3": {"Na": 9.6, "Yb": 16.8, "As": 14.2, "S": 29.6}}, "ground_state": {"method": "r²SCAN", "program": "our DFT code", "energy_above_hull_meV_per_atom": 91, "magnetic_order": "none"}, "notes_on_the_results": {"notes": ["The remaining notes are on the crystal's structure and ground state.", "Spin–orbit coupling takes the ground state's density of states at the Fermi level from 0.00 to 1.63 per eV per atom."]}, "run_times": {"this_property": ["Our DFT code, r²SCAN single point with Bader charges (14 atoms, 288 k-points): 59 s on 16 vCPUs (Intel Xeon)."]}}